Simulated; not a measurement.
{"formula": "K4CuSi2O7", "space_group": "P-1", "property": "band gap", "method": {"name": "HSE06, without phonons or spin–orbit coupling", "program": "dft", "known_error": "In our tests on nine magnetic oxides of copper, HSE06's gap was always wider than the measured one, by 1.4 eV on average."}, "notes": ["Whether the gap is direct is judged in the zone of the magnetic cell, which is twice as large as the crystal's primitive cell and folds its bands.", "Excitations within a partly filled d shell can absorb light far below this gap.", "The remaining notes are on the crystal's structure and ground state.", "r²SCAN can choose the wrong magnetic order, or give one to a crystal that really has none."], "values": {"band_gap_eV": 3.84, "gap_type": "direct", "least_direct_gap_eV": 3.84, "sizes_of_the_largest_moments_within_atomic_spheres_μB": {"Cu": 0.69}}, "structure": {"cell": {"a": 6.049, "b": 6.796, "c": 6.867, "alpha": 113.89, "beta": 99.69, "gamma": 106.63}, "sites": [["K", "2i", 0.1864, 0.4298, 0.7847], ["K", "2i", 0.4307, 0.9532, 0.7199], ["Cu", "1a", 0, 0, 0], ["Si", "2i", 0.2787, 0.4263, 0.2745], ["O", "1h", 0.5, 0.5, 0.5], ["O", "2i", 0.0179, 0.2638, 0.2736], ["O", "2i", 0.2867, 0.6576, 0.2628], ["O", "2i", 0.3174, 0.2325, 0.0569]], "relaxed_in": "r²SCAN", "starting_structure": "a calculated one from the Open Quantum Materials Database"}, "ground_state": {"method": "r²SCAN", "program": "dft", "energy_above_hull_meV_per_atom": 13, "band_gap_eV": 1.71, "magnetic_order": "antiferromagnetic"}, "run_times": {"this_property": ["HSE06 single point with band energies (28 atoms, 18 k-points, bands at 7 k-points, spin-polarised): 66 s on 16 vCPUs (Intel Xeon)."]}}